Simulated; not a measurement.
{"title": "HF splitting its H–F bond, from starts over Al and NH, on AlN(10-10), with one NH₂ on each top Al and one H on each top N", "sort": "an etchant's dissociation", "process": "chemical etching, by neutral molecules or atoms in a vacuum, with no ions, light or solvent", "equation": "*NH + HF(g) → F (held as an anion, with a Bader charge of -0.8, near the surface but with no covalent bond to it) + *NH–H", "notation": "A star marks an atom that is bound to the rest of the solid, a dot a dangling bond, and (g) one molecule or atom in the gas.", "surface": "AlN(10-10), with one NH₂ on each top Al and one H on each top N.", "molecules": ["HF, hydrogen fluoride"], "series": [{"series": "A molecule parts over two of the surface's atoms (the proton's relay: none; the surface: AlN(10-10), with one NH₂ on each top Al and one H on each top N; the atoms to which its halves are drawn: Al and NH)", "what_changes": "the etchant", "here": "HF"}, {"series": "A molecule parts over two of the surface's atoms (the etchant: HF; the surface: AlN(10-10), with one NH₂ on each top Al and one H on each top N; the atoms to which its halves are drawn: Al and NH)", "what_changes": "the proton's relay", "here": "none"}, {"series": "A molecule parts over two of the surface's atoms (the etchant: HF; the proton's relay: none; the atoms to which its halves are drawn: a cation and NH)", "what_changes": "the surface and its site", "here": "AlN(10-10), with one NH₂ on each top Al and one H on each top N; Al and NH"}], "method": {"slab": "The slab was cut from the bulk crystal, with 4 bilayers and the same ending on its back. That and the lowest 2 bilayers are held. The best arrangements from annealing with the learned potential PET-MAD-S were at most 0.01 eV lower in DFT. For this record DFT relaxed all but the 72 held atoms of the slab's 144 (Al₄₈N₆₀H₃₆), in a periodic cell of 10.56 by 9.95 Å at 118° (0.93 nm²) that is 27.5 Å high. The cell's sides and the held atoms' places were set beforehand, with our DFT code, another plane-wave PAW code.", "dft": "Plane-wave PAW DFT in VASP 6.6.1, with a cutoff of 500 eV, the Γ point alone, Gaussian smearing of 0.01 eV and a dipole correction. Each gas is one molecule in a box, at the same cutoff. The PAW datasets are VASP's Al, F_GW_new, H_GW and N_GW_new, whose projectors are applied in real space on slabs. Structures were converged on r²SCAN+rVV10's own forces, to 0.03 eV/Å unless a doubt says otherwise, by our optimiser, in which a learned potential only chooses the next point. Each energy is then a single point from a fresh start, with its total moment held at a whole number. Where a closed shell on a slab had orbitals that polarise easily, or a narrow gap, a start with opposed moments was tried too, and a triplet if that won, if the gap was narrow or, in r²SCAN+rVV10, if one atom had filled and empty levels close together. A molecule with a small gap was tried at other total moments. Other methods began from r²SCAN+rVV10's moments, and on a slab kept an open shell's total. The lowest state is given, and that search can miss a lower one. The values in HSE06-D3(BJ), rev-vdW-DF2 and RPBE are such single points on r²SCAN+rVV10's structures, and not those methods' own minima or saddles. RPBE has no dispersion term, so can put a state that dispersion binds, as it does a large adsorbed molecule, far too high. Short launches in RPBE start each run, seed its spins, and print the charges of r²SCAN+rVV10's orbitals, which they then hold still. Their energies and forces, of which VASP can warn, aren't used. HSE06's exact exchange is on VASP's coarser grid (PRECFOCK = Fast), which by an estimate puts about 1% of such cases off by 0.02 to 0.05 eV, or over 10% of a small value.", "search": "Paths were searched with the potential PET-MAD (PET-MAD-S 1.6, learned from r²SCAN without spin), with D3(BJ) added. From 6 choices of reacting atoms it relaxed 240 poses with the bonds half made, tried to climb from 24 of them to saddles, and drove the bonds from 78 other starts, and found 0 paths. The choices were of these sorts: over two bonded atoms; over two atoms that aren't bonded. A path, or another reaction altogether, may exist. Beside those counts, a second search from 31 new starts, with another learned potential, offered DFT no further path.", "zero_point_terms": "They are harmonic, from the vibrations of 11 atoms at and around the reacting bonds, with all the others held. DFT's are from central differences of 0.03 Å, which soften the turning of an X–H, so that a free H₂'s or HF's reads up to about 200i cm⁻¹. "}, "known_errors": ["This sort of step hasn't been checked against measurements. Where 17 saddles from the same search were set against experiments, mostly for small molecules on silicon and metals, r²SCAN+rVV10's energy from the gas was off by 0.38 eV on average (70% of their mean size), and too low in 16. These checks, and any counts of repeated searches, are from calculations in our DFT code, another code. The quickest 26 of 28 steps that were searched afresh in both codes had the same sort of outcome, though in one a search found only a part of the path. Their r²SCAN+rVV10 barriers and other energies differed by a mean 0.018 eV (under 2%), and by at most 0.05 eV but for two reaction energies (0.13 and 0.28 eV), whose searches probably found different products. The other 2 weren't compared.", "In a random 44 steps with a whole barrier, a harder search from another seed moved that by a mean 0.04 eV (3%), and lowered no highest saddle by over 0.05 eV, but in two it found only a barrier 0.3 or 0.5 eV (5 or 48%) higher. Of eight with a partial or stray path, it lowered one by 1.05 eV (75% of those barriers' mean). Of 11 with no barrier, it gave a saddle in one. ", "Energies are electronic ones, extrapolated to no smearing, with no zero-point, thermal or entropy terms and no spin–orbit coupling. They hold for this slab and coverage, and the slab's size wasn't varied for this case."], "doubts": ["Some of these results are doubtful; see the notes after them."], "reacting_bonds": {"mechanism_searched": "The molecule's F is drawn towards Al, but may end elsewhere. Its H goes to NH.", "where_the_product's_search_began": "over two bonded atoms", "bonds_to_form": ["N92–H146"], "bonds_to_break": ["F145–H146"], "pairs_that_the_search_drew_together": ["Al73–F145"]}, "outcome": "No path for this step was found, so the barrier is unknown. The search ended thus: “The search with the potential found no path.” The product is the lowest that a separate search with the potential found, relaxed by DFT.", "values": [{"quantity": "barrier", "definition": "No path was found.", "eV": null}, {"quantity": "reaction energy, with further reactions", "definition": "The energy of the surface after the step less that of the reactants apart. It's negative where the step releases energy. It isn't that of the equation as written, since other bonds have changed too (in the surface after the step, N92–H116 parted).", "eV": {"r²SCAN+rVV10": -1.13, "HSE06-D3(BJ)": -1.04, "rev-vdW-DF2": -1.07, "RPBE": -0.68}, "agreement": "The slab's 3 methods with dispersion agree on the sign, and span 0.09 eV, or 8% of r²SCAN+rVV10's value. RPBE, without dispersion, has the same sign as r²SCAN+rVV10.", "zero_point_term_to_add_eV": {"r²SCAN+rVV10": 0.09}}], "states": {"about": "All of these are r²SCAN+rVV10's, unless a key names another method. An atom's number is its place in the cell, and a bonded neighbour is any atom within about 1.3 times the sum of the covalent radii, which at a saddle can be a mere contact. Energies count from the surface before the step, with any arriving gas far away. Stiff vibrations are the harmonic ones above 1300 cm⁻¹, of the atoms around the reacting bonds alone. A slab's gap and edges are those of the whole thin slab at its k-points, surface states and underside included, so they aren't the material's own. Where a molecule has no bound empty level, its LUMO is a state of its box. The dipole is the whole cell's, and is positive where its positive end is on top. Bader's charges are from VASP's smooth valence density, in basins that critic2 found, and in tests lay up to 0.23 e from those of our DFT code (about 6% of Si's, and 10% of H's). ", "in_order": [{"state": "the surface before the step", "is": "a minimum", "stiff_vibrations_per_cm": [3289, 3306], "bonded_neighbours_Å": {"Al73": "N79 1.88, N68 1.88, N92 1.88, N95 1.88", "N92": "H116 1.03, Al73 1.88, Al75 1.88, Al86 1.90"}, "bader_charges_e": {"Al73": 2.41, "N92": -2.08}, "gap_eV": {"r²SCAN+rVV10": 4.14, "HSE06-D3(BJ)": 4.91}, "band_edges_from_the_vacuum_eV": {"r²SCAN+rVV10": {"highest_filled": -5.28, "lowest_empty": -1.14}, "HSE06-D3(BJ)": {"highest_filled": -5.93, "lowest_empty": -1.01}}, "dipole_e_Å": 0.0}, {"state": "the arriving gas", "is": "a molecule of HF", "lengths_Å": {"F145–H146": 0.92}, "stiff_vibrations_per_cm": [4055], "bonded_neighbours_Å": {"F145": "H146 0.92", "H146": "F145 0.92"}, "bader_charges_e": {"F145": -0.77, "H146": 0.77}, "homo_lumo_gap_eV": {"r²SCAN+rVV10": 9.72, "HSE06-D3(BJ)": 10.73}}, {"state": "the surface after the step", "is": "a minimum", "energy_eV": -1.13, "lengths_Å": {"N92–H146": 1.05, "F145–H146": 1.67, "Al73–F145": 3.18}, "stiff_vibrations_per_cm": [1437, 2271, 3003, 3348], "bonded_neighbours_Å": {"Al73": "N92 1.86, N68 1.88, N95 1.88, N79 1.88", "N92": "H146 1.05, Al75 1.85, Al73 1.86, Al86 1.89", "F145": "none", "H146": "N92 1.05"}, "bader_charges_e": {"Al73": 2.41, "N92": -2.14, "F145": -0.83, "H146": 0.52, "sum over the atoms from the gas": -0.3}, "gap_eV": {"r²SCAN+rVV10": 3.97, "HSE06-D3(BJ)": 4.72}, "band_edges_from_the_vacuum_eV": {"r²SCAN+rVV10": {"highest_filled": -5.45, "lowest_empty": -1.49}, "HSE06-D3(BJ)": {"highest_filled": -6.13, "lowest_empty": -1.41}}, "dipole_e_Å": -0.2, "other_bonds_since_the_reactants": "N97–H116 formed, and N92–H116 parted"}]}, "structures": {"about": "Positions in Å of the reacting groups and the atoms that hold them, with the vacuum along +z. The minima and saddles are r²SCAN+rVV10's. The slab is periodic in its plane, so two bonded atoms may be printed a cell apart.", "the surface before the step": "N68 8.49 3.87 14.80; Al73 8.20 4.41 16.58; Al75 10.94 5.87 16.58; N79 7.33 6.07 16.61; Al86 10.77 2.91 17.54; N92 9.86 4.58 17.42; N95 7.13 3.12 17.42; H116 9.66 4.93 18.37", "the surface after the step": "N68 8.49 3.87 14.79; Al73 8.21 4.39 16.58; Al75 10.93 5.86 16.59; N79 7.33 6.05 16.61; Al86 10.78 2.91 17.51; N92 9.87 4.57 17.40; N95 7.14 3.11 17.43; H116 8.71 5.90 19.59; F145 8.60 4.45 19.74; H146 9.59 4.67 18.40"}, "notes_on_the_results": {"doubts": ["By the surface after the step, N92–H116 parted too. The search didn't ask for that, and the energies include it."]}, "run_times": ["search for the step's paths with the learned potential PET-MAD and D3(BJ), 2 runs (146 atoms): 9,037 to 10,469 s each on 16 vCPUs (AMD EPYC).", "starts for a second search with the learned potential PET-MAD and D3(BJ), 2 runs (146 atoms): 253 to 412 s each on 8 vCPUs (AMD EPYC, Intel Xeon).", "searches for saddles and their ends with a learned potential, and not DFT, 2 runs (146 atoms): 97 to 120 s each on one shared H100.", "search for the lowest product with the learned potential PET-MAD and D3(BJ) (146 atoms): 770 s on 16 vCPUs (AMD EPYC).", "r²SCAN+rVV10 relaxation in VASP, with the learned potential PET-MAD choosing the steps, 2 runs (144 to 146 atoms): 223 to 349 s each on 32 vCPUs (AMD EPYC).", "r²SCAN+rVV10 single point in VASP, after a rough start in RPBE, 2 runs (144 to 146 atoms): 240 to 250 s each on 32 vCPUs (AMD EPYC).", "r²SCAN+rVV10 relaxation of a molecule in VASP, with the learned potential PET-MAD choosing the steps (2 atoms): 112 s on 8 vCPUs (AMD EPYC).", "r²SCAN+rVV10 single point of a molecule in VASP, after a rough start in RPBE (2 atoms): 94 s on 8 vCPUs (AMD EPYC).", "rev-vdW-DF2 single point of a molecule in VASP, after a rough start in RPBE (2 atoms): 34 s on 8 vCPUs (AMD EPYC).", "RPBE single point of a molecule in VASP, after a rough start in RPBE (2 atoms): 20 s on 8 vCPUs (AMD EPYC).", "HSE06-D3(BJ) single point of a molecule in VASP, after a rough start in RPBE (2 atoms): 30 s on 8 vCPUs (AMD EPYC).", "rev-vdW-DF2 single point in VASP, after a rough start in RPBE, 2 runs (144 to 146 atoms): 136 to 167 s each on 16 vCPUs (AMD EPYC).", "RPBE single point in VASP, after a rough start in RPBE, 2 runs (144 to 146 atoms): 150 to 156 s each on 16 vCPUs (AMD EPYC).", "HSE06-D3(BJ) single point in VASP, after a rough start in RPBE, 2 runs (144 to 146 atoms): 314 to 654 s each on 32 vCPUs (AMD EPYC, Intel Xeon).", "r²SCAN+rVV10 force constants by finite differences in VASP, 2 runs (144 to 146 atoms): 4,029 to 4,844 s each on 32 vCPUs (AMD EPYC).", "r²SCAN+rVV10 force constants by finite differences in VASP (2 atoms): 263 s on 8 vCPUs (AMD EPYC)."]}